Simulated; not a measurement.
{"formula": "C13H16O4S", "space_group": "P2_1", "property": "band gap", "method": {"name": "HSE06, without phonons or spin–orbit coupling, but for the values that name the coupling", "program": "dft", "known_error": "In our tests on crystals of molecules or rare-gas atoms, HSE06's gap was 2 to 4.6 eV narrower than our G₀W₀'s and 3.8 narrower than one measured band gap, though 0.3 above one edge of absorption."}, "notes": ["HSE06's band edges were sought on its k-mesh, at points where the ground state's bands lie at or near their edges, and where its own levels pointed to a narrower gap. So a place that symmetry doesn't fix is usually taken from those bands, and is only rough.", "Coordinates of k are in the reciprocal axes of the conventional cell."], "caution": "The crystal's structure or ground state is in some doubt; see the notes after the results.", "structure": {"cell": {"a": 8.356, "b": 7.584, "c": 9.959, "beta": 101.47}, "sites": [["C", "2a", 0.0231, 0, 0.2753], ["C", "2a", 0.061, 0.5961, 0.8278], ["C", "2a", 0.1142, 0.8426, 0.254], ["C", "2a", 0.1366, 0.6887, 0.3551], ["C", "2a", 0.2759, 0.8072, 0.3498], ["C", "2a", 0.2631, 0.2968, 0.5694], ["C", "2a", 0.3068, 0.2568, 0.0656], ["C", "2a", 0.3581, 0.7781, 0.8534], ["C", "2a", 0.401, 0.3106, 0.9726], ["C", "2a", 0.4508, 0.7229, 0.7592], ["C", "2a", 0.3807, 0.2132, 0.1994], ["C", "2a", 0.4304, 0.8222, 0.9872], ["C", "2a", 0.5037, 0.6229, 0.3609], ["H", "2a", 0.0295, 0.0438, 0.3804], ["H", "2a", 0.1108, 0.806, 0.1482], ["H", "2a", 0.0801, 0.6974, 0.4435], ["H", "2a", 0.1347, 0.561, 0.3066], ["H", "2a", 0.0714, 0.561, 0.935], ["H", "2a", 0.1752, 0.2485, 0.0341], ["H", "2a", 0.1755, 0.3341, 0.4776], ["H", "2a", 0.2013, 0.2174, 0.6358], ["H", "2a", 0.3137, 0.9007, 0.4327], ["H", "2a", 0.3437, 0.3456, 0.8687], ["H", "2a", 0.3929, 0.6953, 0.654], ["H", "2a", 0.3133, 0.4155, 0.6248], ["H", "2a", 0.4329, 0.523, 0.403], ["H", "2a", 0.3081, 0.1735, 0.2729], ["H", "2a", 0.3571, 0.8668, 0.0584], ["H", "2a", 0.5709, 0.5647, 0.2883], ["O", "2a", 0.1097, 0.8395, 0.6555], ["O", "2a", 0.0894, 0.9228, 0.8942], ["O", "2a", 0.3996, 0.7488, 0.2847], ["O", "2a", 0.3882, 0.196, 0.5273], ["S", "2a", 0.1445, 0.8006, 0.801]], "relaxed_in": "r²SCAN+rVV10", "starting_structure": "a measured one from the Crystallography Open Database"}, "values": {"band_gap_eV": 4.79, "gap_type": "indirect", "valence_top_at": "Γ", "conduction_bottom_at": "zone-boundary point k = (0, 0, 0.5)", "least_direct_gap_eV": 4.83, "least_direct_gap_at": "near k = (0.03, 0, 0.22)", "band_gap_with_spin_orbit_eV": 4.79}, "ground_state": {"method": "r²SCAN+rVV10", "program": "dft", "energy_above_hull_meV_per_atom": 256, "band_gap_eV": 3.89, "magnetic_order": "none"}, "notes_on_the_results": {"notes": ["Spin–orbit coupling doesn't change the gap in r²SCAN on this structure, and so is taken not to change HSE06's.", "The remaining notes are on the crystal's structure and ground state.", "The crystal's relaxation moved far from the starting structure.", "Its volume ends 10% smaller and its cell's b ends 8% shorter than in the measured structure from which it began. The calculation leaves out thermal and zero-point expansion."]}, "run_times": {"this_property": ["HSE06 single point with band energies (68 atoms, 12 k-points, bands at 8 k-points): 61 s on 16 vCPUs (AMD EPYC).", "r²SCAN single point, 2 runs (68 atoms): 13 s (18 k-points) and 17 s (60 k-points) on 16 vCPUs.", "r²SCAN single point with band energies, 3 runs (68 atoms, 18 k-points): from 30 s (bands at 22 k-points) to 38 s (bands at 68 k-points) on 16 vCPUs, summing to 1.7 min.", "r²SCAN+SOC single point with band energies (68 atoms, 18 k-points, with a search for the band edges over many further k-points): 6.6 min on 16 vCPUs (Intel Xeon).", "Together these used 2.6 vCPU-hours.", "Of these, the runs added for a study of the band edges with spin–orbit coupling (methods run: r²SCAN, r²SCAN+SOC) used 2.3 vCPU-hours.", "A calculation may also rest on runs that weren't added for it."]}}